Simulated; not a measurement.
{"formula": "LaBN", "space_group": "Cmcm", "property": "relaxed structure and formation energy", "method": {"name": "r²SCAN", "program": "dft", "known_error": "On compounds other than oxides and halides in our tests, it missed measured formation enthalpies by 0.06 eV per atom and volumes by 1.6% on average. Its competing phases and elements may have used any of our builds. Put on one zero, their energies agreed within 0.13 meV per atom in nine of ten, but about one magnetic run in fifty ended in another state."}, "notes": ["A learned potential took the relaxation's first steps, and DFT finished it. No distortion of lower symmetry was looked for, except any that an order of spins or orbitals brings, so the crystal may be unstable against one.", "The hull is built from a list of measured and predicted phases of these elements, in the same method. Most of those were relaxed by a learned potential and then loosely by DFT, which in a few left the potential's cell as it was.", "The states at the Fermi level are averaged over about 0.1 eV.", "The formation energy is relative to double hcp La, α-rhombohedral B and N₂ molecules.", "Our list of phases has no other structure of this formula, so none was compared."], "structure": {"cell": {"a": 3.91, "b": 12.57, "c": 3.496}, "sites": [["La", "4c", 0, 0.1418, 0.25], ["B", "4c", 0, 0.4617, 0.25], ["N", "4c", 0, 0.3457, 0.25]], "relaxed_in": "r²SCAN", "before_relaxation": {"source": "a calculated one, made by putting other elements into a structure from the Materials Project or the Crystallography Open Database and relaxing it with the learned potential PET-OMat", "space_group": "Cmcm", "cell": {"a": 3.897, "b": 12.5, "c": 3.518}, "sites": [["La", "4c", 0, 0.1418, 0.25], ["B", "4c", 0, 0.4627, 0.25], ["N", "4c", 0, 0.3458, 0.25]]}}, "values": {"formation_energy_eV_per_atom": -1.217, "energy_above_hull_meV_per_atom": 65, "cohesive_energy_eV_per_atom": 6.19, "band_gap_eV": 0.0, "states_at_fermi_level_per_eV_per_atom": 0.27, "unenhanced_sommerfeld_coefficient_mJ_per_K2_per_mol_of_atoms": 0.64, "density_g_per_cm3": 6.33, "volume_Å3_per_atom": 14.32, "magnetic_order": "none", "dimensions_of_bonding": 3, "is_polar": false, "nearest_neighbours_Å": {"B–N": 1.46, "La–N": 2.56}, "neighbours": {"La": "5 N (1 at 2.56 and 4 at 2.63 Å), 6 B (4 at 2.93 and 2 at 2.99 Å) and 10 La at 3.50 to 3.97 Å", "B": "1 N at 1.46 Å, 2 B at 2.00 Å and 6 La (4 at 2.93 and 2 at 2.99 Å)", "N": "1 B at 1.46 Å and 5 La (1 at 2.56 and 4 at 2.63 Å)"}, "lowest_mixture_of_other_formulas": [{"formula": "La5B2N6", "space_group": "C2/m", "share_of_atoms": 0.722, "formation_energy_eV_per_atom": -1.536, "structure_is_from": "the Materials Project"}, {"formula": "LaB4", "space_group": "P4/mbm", "share_of_atoms": 0.278, "formation_energy_eV_per_atom": -0.623, "structure_is_from": "the Materials Project"}], "energy_above_that_mixture_meV_per_atom": 65}, "notes_on_the_results": {"notes": ["Through its 5 N, La shares edges with 8 La, and corners with 4 La (La–N–La 173°). That count leaves out B.", "No lower state came from starting with parallel spins."]}, "run_times": {"relaxation_and_ground_state": ["The learned potential PET-MAD, first guess at the structure, which DFT may not use (6 atoms): 10 s on 4 vCPUs (AMD EPYC).", "r²SCAN single point, 5 runs (6 atoms): from 6 s (384 k-points, light settings) to 12 s (384 k-points, spin-polarised, light settings) on 4 vCPUs (AMD EPYC), summing to 47 s.", "r²SCAN relaxation (6 atoms, 448 k-points, 6 steps): 13 s on 4 vCPUs (AMD EPYC).", "r²SCAN relaxation (6 atoms, 1,080 k-points, 4 steps): 11 s on 16 vCPUs (AMD EPYC).", "r²SCAN single point with band energies (6 atoms, 480 k-points, bands at 415 k-points): 6 s on 16 vCPUs (AMD EPYC).", "Together these used 9.2 vCPU-minutes."]}}